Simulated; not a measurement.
{"title": "The binding of Mo–H pairs in Al", "host": {"structure": "face-centred cubic", "space_group": "Fm-3m (225)", "sites_in_the_supercell": 108, "its_shortest_side_Å": 12.0}, "method": "Plane-wave PAW DFT in VASP 6.6.1, at 0 K and with no zero-point energy, in one periodic supercell of the ideal crystal. The learned potential PET-MAD proposed starts, and r²SCAN relaxed them. PBEsol and RPBE are single points on those structures, scaled to each one's own volume, and might themselves prefer others. r²SCAN is corrected to a denser k-mesh, on which the other two ran self-consistently. All three share r²SCAN's correction for elastic images. Relaxations were at a fixed lattice, at 420 eV on a 2×2×2 shifted mesh. The pairs' began shaken, and any symmetry that they nearly ended with was then made exact. The guests' values are from final single points at 500 eV, on a 4×4×4 shifted mesh in r²SCAN, with Gaussian smearing of 0.2 eV extrapolated to none. The denser mesh is 6×6×6 shifted, with r²SCAN's density held, so VASP warns of its stress and forces, which aren't used. The potential relaxed 35 placings of the pair, and r²SCAN 4 of those: the nearest few, and the potential's lowest. So a lower form, or a bound one further apart, can have been missed. Sites are compared without the correction for images, with a replaced atom going to the bulk. Alone, Mo was first relaxed without spin, and then given a starting moment in the final point. No lone moment over 0.15 μB lasted, and the pairs ran without spin. A run with spin began with a few cycles of PBEsol+U, which aren't meant to converge, so that its moments started full. No value has a U.", "definitions": "A binding energy is the total energy of the two lone guests' cells, less that of the pair's cell and the perfect one, so it's positive where they attract. It's corrected for each cell's elastic energy with its periodic images, by point dipoles in an anisotropic continuum, from r²SCAN's stresses and stiffness in all three methods. Each guest is on the site that r²SCAN found lowest for it alone, of those listed as tried, and may shift in a pair. Only the lowest place of each sort is given, and another, such as a second kind of void, can lie within 0.03 eV. The host lacks only the atoms that the guests replace. No further vacancy, antisite or third guest takes part, and nothing precipitates, though any of those may lie far lower. Spins are collinear, with no spin–orbit coupling. A relaxation volume is that by which the free crystal would swell, and a moment is that in the atom's own sphere. A guest's neighbours are the host's atoms up to 0.35 Å beyond its nearest. A lone guest's offset of under 0.1 Å from its site may only be left from a shaken start.", "lab_check": "Pairs of a substitutional and an interstitial guest missed our mark against measurements. For O with Ti, V and Ta in Nb, r²SCAN binds too weakly by 0.19, 0.14 and 0.24 eV (27, 25 and 80%), so its mean error is 37% of their mean binding, where the mark was 30%. The signs and the order are right. Those measurements (Lauf and Altstetter, Acta Metall. 27, 1979) rest on a model of trapping in alloys of a few per cent. No other host, and no interstitial but O, was checked.", "known_errors": "The cell's size is probably the largest error. Going from 108 to 256 atoms moved r²SCAN's binding energy of the closest pair by 0.004 eV (2%) for Al–Al in Cu and 0.005 (10%) for Cu–Cu in Al, but by 0.08 (48%) for Ti–O in Al, whose greatest fell by 0.06 (60%). So one of under about 0.1 eV may be the cell's, even where the methods agree. Relaxing at the coarser settings can leave 0.02 eV, which is 20% of a weak binding of 0.1 eV. In five cases, denser meshes moved r²SCAN's by up to 0.024 eV (at most 14% of a case's largest), and the other two methods', with the shared correction, by up to 0.04 (at most 42%). In two, a higher cutoff with harder datasets moved them by up to 0.008 eV (5%). Those tests moved a lone guest's relaxation volume by up to 1.3 Å³ (20%). A harder search with the same potential, from another seed, found no lower pair in 6 of 6 cases. All these tests were in Al or Cu, but for one of the self-consistent mesh in Mo. Halving the smearing moves a binding energy by 0.005 eV on average (5% of a weak one), and by up to 0.025. No second code has repeated these values.", "host's_volume_per_atom_Å³": {"r²SCAN": 15.85, "PBEsol": 16.19, "RPBE": 16.76}, "lone_guests_in_r²SCAN": {"H": {"site": "between the sites", "other_sites_tried_eV_above_it": {"off-centre in a vacancy of Al": 0.38}, "neighbours_Å": "4 Al at 1.85", "Bader_charge": -1.17}}, "pairs": [{"distance_Å": 1.75, "binding_energy_eV": {"r²SCAN": 0.218, "PBEsol": 0.264, "RPBE": 0.204}, "of_which_the_corrections_eV": {"for_images": 0.0, "r²SCAN's_to_the_densest_mesh": -0.039}, "r²SCAN": {"shared_neighbours": 4, "change_in_relaxation_volume_Å³": -0.8, "host's_largest_move_Å": 0.08, "Mo": {"neighbours_Å": "8 Al at 2.79, 4 Al at 2.81", "off_its_site_Å": 0.01, "Bader_charge": -1.7}, "H": {"neighbours_Å": "4 Al at 2.04, 1 Al at 2.30", "Bader_charge": -1.07}}}, {"distance_Å": 1.77, "binding_energy_eV": {"r²SCAN": 0.092, "PBEsol": 0.094, "RPBE": 0.081}, "of_which_the_corrections_eV": {"for_images": -0.003, "r²SCAN's_to_the_densest_mesh": -0.036}, "r²SCAN": {"shared_neighbours": 3, "change_in_relaxation_volume_Å³": 0.2, "host's_largest_move_Å": 0.13, "Mo": {"neighbours_Å": "3 Al at 2.78, 6 Al at 2.79, 3 Al at 2.90", "off_its_site_Å": 0.0, "Bader_charge": -1.45}, "H": {"neighbours_Å": "3 Al at 1.83", "Bader_charge": -1.05}}}, {"distance_Å": 3.4, "binding_energy_eV": {"r²SCAN": 0.095, "PBEsol": 0.079, "RPBE": 0.078}, "of_which_the_corrections_eV": {"for_images": -0.003, "r²SCAN's_to_the_densest_mesh": -0.032}, "r²SCAN": {"shared_neighbours": 2, "change_in_relaxation_volume_Å³": -0.2, "host's_largest_move_Å": 0.14, "Mo": {"neighbours_Å": "2 Al at 2.76, 1 Al at 2.77, 7 Al at 2.78, 2 Al at 2.79", "off_its_site_Å": 0.01, "Bader_charge": -1.98}, "H": {"neighbours_Å": "1 Al at 1.81, 1 Al at 1.83, 2 Al at 1.87", "Bader_charge": -1.16}}}, {"distance_Å": 4.35, "binding_energy_eV": {"r²SCAN": -0.022, "PBEsol": -0.016, "RPBE": -0.02}, "of_which_the_corrections_eV": {"for_images": -0.003, "r²SCAN's_to_the_densest_mesh": -0.027}, "r²SCAN": {"shared_neighbours": 1, "change_in_relaxation_volume_Å³": 0.0, "host's_largest_move_Å": 0.15, "Mo": {"neighbours_Å": "1 Al at 2.72, 1 Al at 2.76, 4 Al at 2.77, 2 Al at 2.78, 2 Al at 2.79, 2 Al at 2.80", "off_its_site_Å": 0.03, "Bader_charge": -2.02}, "H": {"neighbours_Å": "1 Al at 1.84, 2 Al at 1.85, 1 Al at 1.87", "Bader_charge": -1.17}}}], "greatest_binding_energy_of_these_eV": {"r²SCAN": 0.218, "PBEsol": 0.264, "RPBE": 0.204}, "the_methods'_agreement": {"the_closest_form": "attracts in r²SCAN, PBEsol and RPBE", "each_method's_lowest_form": "attracts in r²SCAN, PBEsol and RPBE", "methods_that_prefer_another_form_than_r²SCAN's_by_over_0.02_eV": "none"}, "pairing_constant": {"about": "The number of pairs over the product of the lone guests' numbers, all three counted per host atom, in a dilute solution at equilibrium. It's summed over the listed forms that bind, each by its number of orientations, and has no vibrational or magnetic entropy, so it's good only to an order of magnitude at best. It's less sure where a lone guest rattles on its site, as F does in Cu, whose 24 orientations could as well count as one. The guests may not move fast enough to reach it.", "log10_at_100_°C": {"r²SCAN": 3.5, "PBEsol": 4.1, "RPBE": 3.3}, "log10_at_400_°C": {"r²SCAN": 2.3, "PBEsol": 2.5, "RPBE": 2.2}}, "doubts": ["Some of these results are doubtful; see the notes after them."], "notes_on_the_results": {"doubts": ["At 4.35 Å, the correction to the densest mesh is over half the size of r²SCAN's binding energy, and a denser one could change it again. The methods share that mesh, so their agreement doesn't test it."]}, "run_times": ["a reference's energy against its size, by r²SCAN in VASP (1 atoms): 53 s on 32 vCPUs (AMD EPYC).", "a reference's energy against its size, by PBEsol in VASP (1 atoms): 31 s on 32 vCPUs (AMD EPYC).", "a reference's energy against its size, by RPBE in VASP (1 atoms): 35 s on 32 vCPUs (AMD EPYC).", "a relaxation by r²SCAN at the quick settings, in VASP, 10 runs (108 to 109 atoms): 159 to 690 s each on 32 vCPUs (AMD EPYC, Intel Xeon).", "the strained host, for its stiffness, by r²SCAN in VASP, 6 runs (1 atoms): 191 to 357 s each on 32 vCPUs (AMD EPYC).", "tests of the perfect cell for a distortion and a moment, by r²SCAN in VASP (108 atoms): 1,274 s on 32 vCPUs (AMD EPYC).", "a single point by r²SCAN at the final settings, and on a denser mesh with its density held, in VASP, 9 runs (108 to 109 atoms): 850 to 6,077 s each on 32 vCPUs (AMD EPYC, Intel Xeon).", "a search with the learned potential PET-MAD, 6 runs: 30 to 167 s each on 8 vCPUs (AMD EPYC, Intel Xeon).", "a single point by PBEsol at the final settings, in VASP, 7 runs (108 to 109 atoms): 220 to 1,955 s each on 32 vCPUs (AMD EPYC, Intel Xeon).", "a single point by RPBE at the final settings, in VASP, 7 runs (108 to 109 atoms): 311 to 3,055 s each on 32 vCPUs (AMD EPYC, Intel Xeon)."]}